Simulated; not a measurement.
{"formula": "Cs2KRhH6", "space_group": "Fm-3m", "property": "band gap", "method": {"name": "HSE06, without phonons or spin–orbit coupling, but for the values that name the coupling", "program": "dft", "known_error": "In our tests on 13 compounds of Ru, Rh or Os without moments, to which it gave under 2.3 eV, HSE06's gap was always wider than the measured one, by 0.35 eV on average."}, "notes": ["If this gap lies between the filled and the empty d levels of Rh, excitations within that shell can absorb light far below it.", "The change that spin–orbit coupling makes to the gap is from HSE06 made self-consistent with it."], "values": {"band_gap_eV": 4.11, "gap_type": "indirect", "valence_top_at": "Γ", "conduction_bottom_at": "X", "least_direct_gap_eV": 4.15, "least_direct_gap_at": "X", "band_gap_with_spin_orbit_eV": 3.98, "least_direct_gap_with_spin_orbit_eV": 4.05}, "structure": {"cell": {"a": 8.846}, "sites": [["Cs", "8c", 0.25, 0.25, 0.25], ["K", "4a", 0, 0, 0], ["Rh", "4b", 0.5, 0.5, 0.5], ["H", "24e", 0.3103, 0, 0]], "relaxed_in": "r²SCAN", "starting_structure": "a calculated one from the Alexandria database"}, "ground_state": {"method": "r²SCAN", "program": "dft", "energy_above_hull_meV_per_atom": 6, "band_gap_eV": 2.97, "magnetic_order": "none"}, "run_times": {"this_property": ["HSE06 single point (10 atoms, 4×4×4 k-mesh): 9 s on 16 vCPUs (AMD EPYC).", "r²SCAN+SOC single point with band energies (10 atoms, 4×4×4 k-mesh, with a search for the band edges over many further k-points): 6 s on 16 vCPUs (AMD EPYC).", "HSE06+SOC single point (10 atoms, 4×4×4 k-mesh): 32 s on 16 vCPUs (AMD EPYC).", "Together these used 13 vCPU-minutes."]}}